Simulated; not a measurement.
{"formula": "CaMg(AsO4)F", "space_group": "C2/c", "property": "Bader charges", "method": {"name": "r²SCAN, with Bader's analysis of the density", "program": "our DFT code", "known_error": "In our tests on over 100 crystals, our DFT code's and VASP's mean charges of an element differed by 0.01 e in the median, and by about 0.3 e at most, in perchlorates, where our DFT code's match a calculation with all the electrons."}, "notes": ["A Bader charge is not an oxidation state: in a salt it's usually smaller, and in an alloy it also counts how the atoms share the space.", "Our own script averages the atoms' charges, and gives any maximum of the density on a bond between two like atoms of a non-metal or metalloid to those atoms.", "The remaining notes are on the crystal's structure and ground state.", "The gap in r²SCAN is typically 20 to 30% too narrow, by our tests."], "values": {"mean_charges_e": {"Ca": 1.67, "Mg": 1.78, "As": 2.82, "O": -1.35, "F": -0.89}, "mean_basin_volumes_Å3": {"Ca": 12.0, "Mg": 4.5, "As": 7.5, "O": 15.0, "F": 12.9}}, "structure": {"cell": {"a": 6.698, "b": 8.944, "c": 7.066, "beta": 113.42}, "sites": [["Ca", "4e", 0, 0.3322, 0.25], ["Mg", "4a", 0, 0, 0], ["As", "4e", 0, 0.6787, 0.25], ["O", "8f", 0.1133, 0.2151, 0.6203], ["O", "8f", 0.179, 0.4379, 0.9231], ["F", "4e", 0, 0.0818, 0.25]], "relaxed_in": "r²SCAN", "starting_structure": "a measured one from the Crystallography Open Database"}, "ground_state": {"method": "r²SCAN", "program": "our DFT code", "energy_above_hull_meV_per_atom": 0, "magnetic_order": "none"}, "run_times": {"this_property": ["Our DFT code, r²SCAN single point with Bader charges (16 atoms, 245 k-points): 5 s on 16 vCPUs (AMD EPYC)."]}}